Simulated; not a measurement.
{"formula": "Ba8Y4CuW3O24", "space_group": "I4/mmm", "property": "magnetic ground state among collinear orders", "method": {"name": "r²SCAN+U (U = 3 eV on Cu and 3 eV on W)", "program": "dft", "known_error": "It can choose the wrong order, or give one to a crystal that really has none, and on three antiferromagnets of divalent Cu in our tests, r²SCAN with a U made the strongest coupling 1.3 to 1.9 times the measured one. Its competing phases and elements may have used any of our builds. Put on one zero, their energies agreed within 0.13 meV per atom in nine of ten, but about one magnetic run in fifty ended in another state."}, "notes": ["The moments are spins alone, and a site's is that within a sphere whose radius is about 0.4 of its atom's shortest bond.", "A label such as O4 counts that element's sites, in the structure's order.", "The values with spin–orbit coupling rest on a further run, with no atom moved and the spins started along c. All the others leave it out.", "In our tests on ten oxides and oxychlorides of divalent Cu, the gap in r²SCAN with a U missed measured ones by 0.4 eV on average, and was from 1.0 too narrow to 0.4 too wide."], "caution": "Some of these results are doubtful; see the notes after them.", "structure": {"cell": {"a": 8.377, "c": 17.075}, "sites": [["Ba", "16m", 0.2318, 0.2318, 0.1182], ["Y", "4c", 0, 0.5, 0], ["Y", "4e", 0, 0, 0.2578], ["Cu", "2a", 0, 0, 0], ["W", "2b", 0, 0, 0.5], ["W", "4d", 0, 0.5, 0.25], ["O", "4e", 0, 0, 0.1349], ["O", "4e", 0, 0, 0.3887], ["O", "8g", 0, 0.5, 0.1355], ["O", "8i", 0.2428, 0, 0], ["O", "8j", 0.2693, 0.5, 0], ["O", "16n", 0, 0.2712, 0.2535]], "relaxed_in": "r²SCAN+U (U = 3 eV on Cu and 3 eV on W)", "starting_structure": "a calculated one from the Materials Project"}, "values": {"magnetic_order": "antiferromagnetic", "kind_of_order_is_decided_in_this_method": true, "net_moment_μB_per_formula_unit": 0.0, "site_moments_μB": {"Cu": [0.71, -0.71], "O4": [0.07, -0.07]}, "with_spin_orbit": {"sizes_of_spin_moments_μB": {"Cu": 0.71}}, "without_it_on_the_same_k_points": {"sizes_of_spin_moments_μB": {"Cu": 0.71}}, "list_of_orders": [{"order": "the ground state's order (spins opposed in all of the Cu–Cu pairs at 8.38 Å and half at 10.39 Å)", "energy_meV_per_magnetic_atom": -7.9}, {"order": "spins opposed in half of the Cu–Cu pairs at 8.38 Å and half at 10.39 Å", "energy_meV_per_magnetic_atom": -4.0}, {"order": "parallel spins", "energy_meV_per_magnetic_atom": 0}, {"order": "spins opposed in none of the Cu–Cu pairs at 8.38 Å and all at 10.39 Å", "energy_meV_per_magnetic_atom": 0.0}]}, "ground_state": {"method": "r²SCAN+U", "program": "dft", "energy_above_hull_meV_per_atom": 19}, "notes_on_the_results": {"notes": ["By their coarse meshes of k-points, the list's energies can be several meV off.", "Spins are opposed in all of the Cu–Cu pairs at 8.38 Å and in half at 10.39 Å. The spins form alternating (110) layers, 5.9 Å apart. With its spins parallel, the net moment is 1.00 μB per formula unit, which counts the spin outside the spheres too.", "This is the lowest state found from five collinear starts. The list's distances and energies, per Cu, are from rougher runs with fewer k-points, on the structure relaxed from parallel spins. With the full k-points, and relaxed only where that promised a gain, this state lies 7.9 meV per Cu below parallel spins. Relaxing this order promised next to no gain, so its structure is the one to which the parallel start relaxed. The list leaves out the state without moments, which lies at +665.", "The electrons with a U may settle in several states, and this is the lowest that a search found in this cell."]}}